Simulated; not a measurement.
{"formula": "MoRh2Cu", "space_group": "I4/mmm", "property": "optical response and colour of a metal", "method": {"name": "r²SCAN", "program": "dft", "known_error": "In our tests on 21 metals, its reflectance near 633 nm missed the measured one by 4 percentage points in the median, but by 19 to 28 in copper, TiN and AuAl₂, and in an earlier test by 38 in VN."}, "notes": ["The spectrum is that of independent particles, without local fields or spin–orbit coupling. The free electrons' damping isn't calculated, but taken as 0.1 eV. The transitions between bands are smeared by 0.1 eV, and their lifetimes, which would smooth peaks and dips, are left out.", "A reflectance is a flat surface's at normal incidence, and the colour is that of its mirror reflection in daylight. They and ε are means over polarisations. The film is free-standing and has that mean ε, and the sunlight is AM1.5G. The sphere is far smaller than the wavelength, and a value for a range is a mean over photon energy. The dip is the lowest clear local minimum from 390 to 750 nm, and its place is only rough.", "r²SCAN puts the filled d bands of Cu too high, so any transitions from them begin too low, in a true metal by some tenths of an eV.", "The lowest plasmon is taken as the first energy at which ε₁ rises through zero with an ε₂ under 2, or under 5 if that zero is sharp. The strongest peak of energy loss can lie far higher. Over 8 eV ε₁ often grazes zero, so the plasmon can be many eV wide, and another zero could have counted. Its energy hasn't been tested against measurement."], "structure": {"cell": {"a": 3.867, "c": 7.277}, "sites": [["Mo", "2a", 0, 0, 0], ["Rh", "4d", 0, 0.5, 0.25], ["Cu", "2b", 0, 0, 0.5]], "relaxed_in": "r²SCAN", "starting_structure": "a calculated one from the Alexandria database"}, "values": {"unscreened_plasma_energy_of_free_electrons_eV": 5.32, "least_unscreened_plasma_energy_over_polarisations_eV": 5.09, "polarisation_of_plasmon_and_onset": "along c", "lowest_plasmon_eV": 11.12, "interband_onset_eV": null, "reflectance_percent": {"450 nm": 64, "550 nm": 60, "633 nm": 60, "650 nm": 60}, "permittivity_at_633_nm": {"ε1": 7.4, "ε2": 36}, "dip_in_reflectance": {"wavelength_nm": 610, "reflectance_percent": 59}, "interband_ε2": {"0.5 eV": 31, "0.75 eV": 35, "1 eV": 46, "1.25 eV": 51, "1.5 eV": 38, "2 eV": 35, "3 eV": 42, "5 eV": 7.8}, "colour_CIELAB": {"L*": 82, "a*": 1, "b*": -4, "C*": 4}, "sunlight_absorbed_by_an_opaque_piece_percent": 36, "daylight_through_a_10_nm_film_percent": 11, "width_of_hyperbolic_range_eV": 0.0, "absorption_of_a_small_sphere_in_water_um2_per_um3": {"400 to 700 nm": 6.4, "700 to 1350 nm": 3.1}, "mean_interband_ε2_from_800_to_2500_nm": 42}, "ground_state": {"method": "r²SCAN", "program": "dft", "energy_above_hull_meV_per_atom": 54, "magnetic_order": "none"}, "notes_on_the_results": {"notes": ["The free electrons' plasma energy is 5.32 eV (5.1 across c and 5.8 along c). The plasmon is given for light polarised along c, where the crystal conducts best. That polarisation's ε₁ first rises through zero at 0.83 eV, but with an ε₂ of 44 that is too damped to count as a plasmon. The lowest zero that is sharp, or has little loss, is the plasmon at 11.12 eV.", "Up to 8 eV, the mean ε₂ of the transitions between bands has local peaks of 53 at 1.2 eV and 42 at 2.9 eV. For light polarised along c, the ε₂ of the transitions between bands is already over 1 at 0.3 eV, the lowest energy that is looked at, so no onset is given. A clear window, in which it stays under 1 just above the plasmon, is looked for only where the plasmon lies under 5 eV.", "At 633 nm, depending on the polarisation, it reflects 62% across c and 55% along c, a contrast of 7 points.", "The absorption of a small sphere of it in water has no strong, clear peak between 0.5 and 5 eV, but rises to 54 μm² per μm³ by 5 eV. The sphere's plasmon needs ε₁ near −3.5 and a small ε₂.", "From 2.48 eV to 2.92 eV, ε₁ is negative for one polarisation and positive for another, and that is the widest of several such stretches. But to count as hyperbolic it has to be larger in size than ε₂ in both, and no such range is 0.05 eV wide. Within that stretch it comes nearest at 2.64 eV, where ε is −4.9 + 37i across c and 13 + 42i along c."]}, "run_times": {"this_property": ["r²SCAN single point with independent-particle optics (4 atoms, 1,024 k-points, 68 bands, k·p interpolation between the k-points): 39 s on 4 vCPUs (AMD EPYC)."]}}